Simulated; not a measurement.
{"formula": "Ag3InF8", "space_group": "P1", "property": "infrared spectrum", "method": {"name": "PBEsol+U (U = 5 eV on Ag), from the harmonic vibrations at Γ and the Born charges", "program": "dft", "known_error": "In our tests of r²SCAN on 200 measured infrared and Raman lines of 41 crystals, half of the frequencies were within 1.6% and nine in ten within 7%, soft ones worst, but no intensity was compared with a measurement; none of those tests was on a magnet or was in PBEsol+U."}, "notes": ["By symmetry, the optical modes are 33A, seen in both Raman and infrared spectra.", "Only a few kinds of bond are examined in naming a mode's motion, so it may also stretch others.", "The lines are at their harmonic, transverse frequencies. Stability away from Γ wasn't calculated. Intensities are areas, averaged over directions and for a mole of the formula as it's written. A relative one has the largest as 100. Only the main shares of the kinetic energy are given.", "The remaining notes are on the crystal's structure and ground state.", "r²SCAN can choose the wrong magnetic order, or give one to a crystal that really has none."], "caution": "Some of these results are doubtful; see the notes after them.", "structure": {"cell": {"a": 5.51, "b": 6.142, "c": 6.743, "alpha": 88.45, "beta": 87.12, "gamma": 63.69}, "sites": [["Ag", "1a", 0, 0, 0], ["Ag", "1a", 0.0008, 0.4886, 0.2507], ["Ag", "1a", 0.4933, 0.9981, 0.4943], ["In", "1a", 0.9852, 0.5216, 0.7461], ["F", "1a", 0.1884, 0.134, 0.7388], ["F", "1a", 0.2015, 0.1057, 0.2588], ["F", "1a", 0.222, 0.5729, 0.9437], ["F", "1a", 0.2361, 0.4817, 0.491], ["F", "1a", 0.7013, 0.551, 0.553], ["F", "1a", 0.7846, 0.9071, 0.7342], ["F", "1a", 0.7941, 0.4547, 0.0036], ["F", "1a", 0.7974, 0.8773, 0.2523]], "relaxed_in": "r²SCAN", "starting_structure": "a calculated one from the Alexandria database"}, "values": {"infrared_active_lines": 33, "strongest_line_cm-1": 387, "its_intensity_km_per_mol": 307, "total_intensity_km_per_mol": 2235, "highest_polar_longitudinal_frequency_cm-1": 495, "lines": [{"frequency_cm-1": 41, "symmetry": "A", "relative_intensity": 1, "raman_active": true, "kinetic_energy": "Ag 82%"}, {"frequency_cm-1": 54, "symmetry": "A", "relative_intensity": 0, "raman_active": true, "kinetic_energy": "F 48%, Ag 34%, In 18%"}, {"frequency_cm-1": 73, "symmetry": "A", "relative_intensity": 1, "raman_active": true, "kinetic_energy": "Ag 75%"}, {"frequency_cm-1": 78, "symmetry": "A", "relative_intensity": 1, "raman_active": true, "kinetic_energy": "Ag 81%"}, {"frequency_cm-1": 94, "symmetry": "A", "relative_intensity": 0, "raman_active": true, "kinetic_energy": "F 38%, Ag 37%, In 24%"}, {"frequency_cm-1": 101, "symmetry": "A", "relative_intensity": 2, "raman_active": true, "kinetic_energy": "Ag 53%, F 31%, In 16%"}, {"frequency_cm-1": 107, "symmetry": "A", "relative_intensity": 3, "raman_active": true, "kinetic_energy": "Ag 47%, F 42%"}, {"frequency_cm-1": 119, "symmetry": "A", "relative_intensity": 7, "raman_active": true, "kinetic_energy": "Ag 56%, F 40%"}, {"frequency_cm-1": 127, "symmetry": "A", "relative_intensity": 1, "raman_active": true, "kinetic_energy": "F 90%"}, {"frequency_cm-1": 135, "symmetry": "A", "relative_intensity": 4, "raman_active": true, "kinetic_energy": "F 70%, Ag 23%"}, {"frequency_cm-1": 145, "symmetry": "A", "relative_intensity": 12, "raman_active": true, "kinetic_energy": "F 68%, Ag 31%"}, {"frequency_cm-1": 151, "symmetry": "A", "relative_intensity": 3, "raman_active": true, "kinetic_energy": "F 70%, Ag 18%"}, {"frequency_cm-1": 156, "symmetry": "A", "relative_intensity": 0, "raman_active": true, "kinetic_energy": "F 61%, Ag 26%"}, {"frequency_cm-1": 170, "symmetry": "A", "relative_intensity": 3, "raman_active": true, "kinetic_energy": "F 92%", "motion": "stretches Ag–F"}, {"frequency_cm-1": 186, "symmetry": "A", "relative_intensity": 8, "raman_active": true, "kinetic_energy": "F 83%", "motion": "stretches Ag–F"}, {"frequency_cm-1": 189, "symmetry": "A", "relative_intensity": 9, "raman_active": true, "kinetic_energy": "F 76%, Ag 20%"}, {"frequency_cm-1": 207, "symmetry": "A", "relative_intensity": 35, "raman_active": true, "kinetic_energy": "F 74%, In 18%"}, {"frequency_cm-1": 212, "symmetry": "A", "relative_intensity": 24, "raman_active": true, "kinetic_energy": "F 76%"}, {"frequency_cm-1": 221, "symmetry": "A", "relative_intensity": 65, "raman_active": true, "kinetic_energy": "F 82%", "motion": "stretches Ag–F"}, {"frequency_cm-1": 249, "symmetry": "A", "relative_intensity": 9, "raman_active": true, "kinetic_energy": "F 96%", "motion": "stretches Ag–F"}, {"frequency_cm-1": 265, "symmetry": "A", "relative_intensity": 12, "raman_active": true, "kinetic_energy": "F 99%", "motion": "stretches Ag–F"}, {"frequency_cm-1": 307, "symmetry": "A", "relative_intensity": 1, "raman_active": true, "kinetic_energy": "F 99%", "motion": "stretches In–F and Ag–F"}, {"frequency_cm-1": 323, "symmetry": "A", "relative_intensity": 0, "raman_active": true, "kinetic_energy": "F 99%"}, {"frequency_cm-1": 341, "symmetry": "A", "relative_intensity": 57, "raman_active": true, "kinetic_energy": "F 89%", "motion": "stretches Ag–F"}, {"frequency_cm-1": 352, "symmetry": "A", "relative_intensity": 41, "raman_active": true, "kinetic_energy": "F 78%, Ag 22%", "motion": "stretches Ag–F"}, {"frequency_cm-1": 356, "symmetry": "A", "relative_intensity": 57, "raman_active": true, "kinetic_energy": "F 84%", "motion": "stretches Ag–F and In–F"}, {"frequency_cm-1": 366, "symmetry": "A", "relative_intensity": 70, "raman_active": true, "kinetic_energy": "F 85%", "motion": "stretches Ag–F"}, {"frequency_cm-1": 374, "symmetry": "A", "relative_intensity": 36, "raman_active": true, "kinetic_energy": "F 79%, Ag 19%", "motion": "stretches Ag–F"}, {"frequency_cm-1": 387, "symmetry": "A", "relative_intensity": 100, "raman_active": true, "kinetic_energy": "F 85%", "motion": "stretches In–F"}, {"frequency_cm-1": 391, "symmetry": "A", "relative_intensity": 84, "raman_active": true, "kinetic_energy": "F 87%", "motion": "stretches In–F and Ag–F"}, {"frequency_cm-1": 396, "symmetry": "A", "relative_intensity": 27, "raman_active": true, "kinetic_energy": "F 95%", "motion": "stretches Ag–F"}, {"frequency_cm-1": 464, "symmetry": "A", "relative_intensity": 2, "raman_active": true, "kinetic_energy": "F 98%", "motion": "stretches In–F"}, {"frequency_cm-1": 478, "symmetry": "A", "relative_intensity": 50, "raman_active": true, "kinetic_energy": "F 79%, In 21%", "motion": "stretches In–F"}]}, "ground_state": {"method": "r²SCAN", "program": "dft", "energy_above_hull_meV_per_atom": 78, "magnetic_order": "antiferromagnetic"}, "notes_on_the_results": {"notes": ["In r²SCAN the gap is under 0.3 eV, so the crystal was relaxed again in PBEsol+U, with a U of 5 eV on Ag. These results are for that crystal, and the structure that is given is the one from which it began. The new cell is 4.2% larger, and its gap on the k-mesh is 1.07 eV.", "The second strongest line, at 391 cm⁻¹, is 84% as strong as the strongest, so a small error could make them change places.", "The Born charges, as means over directions and each element's atoms, are 1.82 for Ag, 2.99 for In and −1.06 for F. A line's dipole needn't follow from the mean Born charges, since their principal values run from 0.96 to 2.91 for Ag, from 2.04 to 3.67 for In and from −1.94 to −0.31 for F.", "The remaining notes are on the crystal's structure and ground state.", "The crystal's relaxation began in space group C222 with 12 atoms in the primitive cell, and didn't keep that symmetry.", "Without a U, the gap in r²SCAN of a compound with moments on an open d shell can be several times too narrow."]}, "run_times": {"this_property": ["PBEsol+U single point, 4 runs (24 atoms, spin-polarised): from 24 s (12 k-points, light settings) to 39 s (24 k-points) on 4 vCPUs (Intel Xeon), summing to 2.1 min.", "PBEsol+U single point (24 atoms, 96 k-points, spin-polarised): 67 s on 16 vCPUs (Intel Xeon).", "PBEsol+U search for the lowest filling of the orbitals, 2 runs (24 atoms, 8 k-points, spin-polarised, light settings): 41 to 57 s each on 4 vCPUs (Intel Xeon).", "PBEsol+U relaxation (24 atoms, 60 k-points, spin-polarised, 8 steps): 47 s on 16 vCPUs (AMD EPYC).", "PBEsol+U single point with band energies, 3 runs (24 atoms, 96 k-points, spin-polarised): from 54 s (bands at 91 k-points) to 3.9 min (bands at 68 k-points) on 16 vCPUs, summing to 6.6 min.", "PBEsol+U DFPT Γ-point phonons, permittivity and Born charges with their ground state (24 atoms, 60 k-points, further k-points of its own for the field's response, spin-polarised): 21 min on 16 vCPUs (AMD EPYC).", "Together these used 8.1 vCPU-hours."]}}